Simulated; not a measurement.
{"formula": "YSc3O6", "space_group": "P2_1/m", "property": "point defect", "of": {"defect": "Zr on Y's site"}, "method": {"name": "HSE06 supercell at one k-point, with the atoms held where r²SCAN left them after a search in PBEsol, and corrected for its size", "program": "VASP 6.6.1, with our DFT code for the band gap and the permittivities, and pydefect 0.10.1 for the correction", "known_error": "Twenty donors' levels were 0.13 eV from measured ones on average, but the eight deeper than 0.1 eV were 0.3 off and the worst 1.2."}, "notes": ["Charges from +1 to −1 were calculated, in a supercell of 80 atoms whose images lie 10.2 Å apart. There, at one mean-value k-point, away from Γ, VASP relaxed eight defect structures with PBEsol, and then, with r²SCAN, the best at each charge that the defect held. A relaxation stops, often at its first step in the second functional, once it is predicted to gain under 4 meV more in the first or 8 meV in the second, and that gain is counted. One that runs out of steps may have up to 50 meV left. The size correction (after Kumagai and Oba) uses a static permittivity of 18 to 22 by axis.", "Only the nearest neighbours are listed, so longer bonds may be left out.", "The remaining notes are on the crystal's structure and ground state.", "The gap in r²SCAN is typically 20 to 30% too narrow, by our tests."], "caution": "Some of these results are doubtful; see the notes after them.", "values": {"host_band_gap_eV": 4.27, "stable_charges": [1, 0], "further_charges_may_be_stable": true, "transition_levels": [{"charges": "+1/0", "above_valence_band_eV": 3.96, "below_conduction_band_eV": 0.31}]}, "structure": {"cell": {"a": 8.65, "b": 3.183, "c": 8.791, "beta": 108.04}, "sites": [["Y", "2e", 0.0567, 0.25, 0.1948], ["Sc", "2e", 0.1676, 0.25, 0.5907], ["Sc", "2e", 0.4519, 0.25, 0.3308], ["Sc", "2e", 0.677, 0.25, 0.0091], ["O", "2e", 0.1179, 0.25, 0.9559], ["O", "2e", 0.3975, 0.25, 0.5584], ["O", "2e", 0.465, 0.25, 0.102], ["O", "2e", 0.7219, 0.25, 0.7703], ["O", "2e", 0.7949, 0.25, 0.2573], ["O", "2e", 0.9243, 0.25, 0.5924]], "relaxed_in": "r²SCAN", "starting_structure": "a calculated one from the Alexandria database"}, "ground_state": {"method": "r²SCAN", "program": "our DFT code", "energy_above_hull_meV_per_atom": 42, "magnetic_order": "none"}, "notes_on_the_results": {"notes": ["VASP then ran HSE06 on three of the defect's structures and on the perfect cell, with the atoms held. Those are the states that were stable in r²SCAN or might become so, and the hybrid hasn't tested any other charge. The valence-band top is the perfect cell's highest level, moved by r²SCAN's step from its k-point to the true top, and the gap of 4.3 eV is HSE06's by our DFT code.", "As the Fermi level rises through the gap, the defect's charge goes from +1 to 0. (+1/0) lies 3.96 eV above the valence-band top and 0.31 eV below the conduction-band bottom. No negative state was found to be stable in the gap (but no starting structure put a second electron into the first one's distortion).", "Counting from the valence-band top, the study from r²SCAN's energies, in the same gap, has (+1/0) at 3.72 eV. That study's energy at a charge of 0 isn't plain r²SCAN's, whose self-interaction tends to spread a carrier. The trapped electron's energy is taken from its orbital, as calculated in the same structure without that carrier.", "At a charge of +1, it has 8 O at 2.13 to 2.39 Å, where Y had 8 O at 2.31 to 2.49 Å. At a charge of 0, with one unpaired electron and 63% of the atoms' spin on one Zr, it has 8 O at 2.20 to 2.43 Å, where Y had 8 O at 2.31 to 2.49 Å.", "With self-interaction taken out, the study in r²SCAN traps an electron 0.55 eV from the conduction-band bottom, at a charge of 0. Methods can differ by half an eV or more on such a carrier, even on one structure.", "Where Zr has a partly filled d or f shell, its levels are less sure, since its structures and spins are r²SCAN's, and a hybrid too can misplace such a shell. At a charge of −1 the extra electrons spread widely from each of the search's usual starting structures that settled in PBEsol, whose conduction band lies too low. So four distorted starting structures were relaxed again at a k-point where that band lies 0.21 eV higher. The lowest structure that kept those electrons localised gave no such state back at the usual k-point, with its atoms held. A DX centre isn't ruled out.", "HSE06 often makes so wide a gap too narrow, by a few tenths of an eV or, in the widest, by over 2 eV, so levels may lie further from one edge or both than is given, and one just inside the true gap may be missed."]}, "run_times": {"this_property": ["Our DFT code, r²SCAN single point (20 atoms, 48 k-points): 11 s on 4 vCPUs (Intel Xeon 6975P-C).", "Our DFT code, HSE06 single point (20 atoms, 30 k-points): 38 s on 16 vCPUs (Intel Xeon).", "Our DFT code, r²SCAN single point with band energies (20 atoms, 84 k-points, bands at 4 k-points): 5 s on 16 vCPUs (AMD EPYC).", "Our DFT code, r²SCAN DFPT Γ-point phonons, permittivity and Born charges with their ground state (20 atoms, 48 k-points, further k-points of its own for the field's response): 5 s on one H100 GPU.", "pydefect, finite-size charge corrections, 16 runs: 2 to 3 s each on 4 vCPUs, summing to 40 s.", "Its runs, timed or not, include those on the perfect crystal, and the semilocal search for the defect's structures."]}}